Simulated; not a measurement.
{"formula": "Ta2IrPd6", "space_group": "C2/m", "property": "optical response and colour of a metal", "method": {"name": "r²SCAN", "program": "dft", "known_error": "In our tests on 21 metals, its reflectance near 633 nm missed the measured one by 4 percentage points in the median, but by 19 to 28 in copper, TiN and AuAl₂, and in an earlier test by 38 in VN."}, "notes": ["The spectrum is that of independent particles, without local fields or spin–orbit coupling. The free electrons' damping isn't calculated, but taken as 0.1 eV. The transitions between bands are smeared by 0.1 eV, and their lifetimes, which would smooth peaks and dips, are left out.", "A reflectance is a flat surface's at normal incidence, and the colour is that of its mirror reflection in daylight. They and ε are means over polarisations. The film is free-standing and has that mean ε, and the sunlight is AM1.5G. The sphere is far smaller than the wavelength, and a value for a range is a mean over photon energy. The dip is the lowest clear local minimum from 390 to 750 nm, and its place is only rough.", "The lowest plasmon is taken as the first energy at which ε₁ rises through zero with an ε₂ under 2, or under 5 if that zero is sharp. The strongest peak of energy loss can lie far higher. Over 8 eV ε₁ often grazes zero, so the plasmon can be many eV wide, and another zero could have counted. Its energy hasn't been tested against measurement."], "structure": {"cell": {"a": 11.979, "b": 3.851, "c": 6.278, "beta": 108.51}, "sites": [["Ta", "4i", 0.4412, 0, 0.686], ["Ir", "2a", 0, 0, 0], ["Pd", "4i", 0.1044, 0, 0.6631], ["Pd", "4i", 0.2199, 0, 0.3376], ["Pd", "4i", 0.3345, 0, 0.9998]], "relaxed_in": "r²SCAN", "starting_structure": "a calculated one from the Alexandria database"}, "values": {"unscreened_plasma_energy_of_free_electrons_eV": 3.5, "least_unscreened_plasma_energy_over_polarisations_eV": 3.08, "polarisation_of_plasmon_and_onset": "in the direction in which the crystal conducts best", "lowest_plasmon_eV": 23.37, "interband_onset_eV": null, "reflectance_percent": {"450 nm": 56, "550 nm": 55, "633 nm": 57, "650 nm": 57}, "permittivity_at_633_nm": {"ε1": 3.1, "ε2": 26}, "dip_in_reflectance": {"wavelength_nm": 410, "reflectance_percent": 54}, "interband_ε2": {"0.5 eV": 86, "0.75 eV": 53, "1 eV": 40, "1.25 eV": 38, "1.5 eV": 33, "2 eV": 26, "3 eV": 22, "5 eV": 9.1}, "colour_CIELAB": {"L*": 79, "a*": 1, "b*": 0, "C*": 1}, "sunlight_absorbed_by_an_opaque_piece_percent": 40, "daylight_through_a_10_nm_film_percent": 18, "width_of_hyperbolic_range_eV": 0.0, "absorption_of_a_small_sphere_in_water_um2_per_um3": {"400 to 700 nm": 10, "700 to 1350 nm": 3.9}, "mean_interband_ε2_from_800_to_2500_nm": 46}, "ground_state": {"method": "r²SCAN", "program": "dft", "energy_above_hull_meV_per_atom": 82, "magnetic_order": "none"}, "notes_on_the_results": {"notes": ["The free electrons' plasma energy is 3.50 eV (3.7 along b, 3.7 at 12° from a and 3.1 at 31° from c). The plasmon is given for light polarised in the direction in which the crystal conducts best. That polarisation's ε₁ first rises through zero at 1.04 eV, but with an ε₂ of 36 that is too damped to count as a plasmon. The lowest zero that is sharp, or has little loss, is the plasmon at 23.37 eV.", "For light polarised in the direction in which the crystal conducts best, the ε₂ of the transitions between bands is already over 1 at 0.3 eV, the lowest energy that is looked at, so no onset is given. A clear window, in which it stays under 1 just above the plasmon, is looked for only where the plasmon lies under 5 eV.", "At 633 nm, by axis, ε is −4.2 + 26i at 27° from a, 5.9 + 25i along b and 7.5 + 28i at 46° from c. Depending on the polarisation, the reflectance runs from 54 to 61%, a contrast of 7 points.", "The absorption of a small sphere of it in water has no strong, clear peak between 0.5 and 5 eV, but rises to 54 μm² per μm³ by 5 eV. The sphere's plasmon needs ε₁ near −3.5 and a small ε₂.", "From 0.60 eV to 3.41 eV, ε₁ is negative for one polarisation and positive for another. But to count as hyperbolic it has to be larger in size than ε₂ in both, and no such range is 0.05 eV wide. Within that stretch it comes nearest at 0.89 eV, where ε is −13 + 49i at 27° from c and 11 + 43i at 46° from a."]}, "run_times": {"this_property": ["r²SCAN single point with independent-particle optics (9 atoms, 525 k-points, 165 bands, k·p interpolation between the k-points): 43 s on 16 vCPUs (AMD EPYC)."]}}